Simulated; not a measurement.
{"formula": "CuFeAsO6", "space_group": "C2/c", "property": "band gap and magnetic moments under pressure", "method": {"name": "r²SCAN+U (U = 2.5 eV on Fe), from cells of slightly less and more volume with the shape and atoms relaxed, at 0 K", "program": "dft", "known_error": "In our tests of r²SCAN on nine mostly stiff crystals without moments, the gap's dE/d ln V was on average 1.0 eV from the measured one and its dE/dP 7 meV per GPa, though a soft crystal's error per GPa can be many times that, and those tests say nothing of a magnet's slopes."}, "notes": ["The remaining notes are on the crystal's structure and ground state.", "r²SCAN binds monovalent Cu in oxides too weakly against divalent Cu and the metal, by about 0.1 eV for each Cu atom in our test against measurement. So it makes Cu₂O unstable against CuO and Cu, though the real one is stable.", "r²SCAN+U can choose the wrong magnetic order, or give one to a crystal that really has none."], "caution": "The crystal's structure or ground state is in some doubt; see the notes after the results.", "structure": {"cell": {"a": 4.893, "b": 8.159, "c": 8.883, "beta": 96.01}, "sites": [["Cu", "4a", 0, 0, 0], ["Fe", "4e", 0, 0.3303, 0.25], ["As", "4e", 0, 0.663, 0.25], ["O", "8f", 0.117, 0.4958, 0.1374], ["O", "8f", 0.1599, 0.185, 0.6351], ["O", "8f", 0.1684, 0.172, 0.1348]], "relaxed_in": "r²SCAN+U (U = 2.5 eV on Fe)", "starting_structure": "a calculated one from the Alexandria database"}, "values": {"gap_slope_with_pressure_meV_per_GPa": -31.5, "gap_slope_with_log_volume_eV": 3.75, "least_direct_gap_slope_with_log_volume_eV": 3.53, "log_moment_slope_with_log_volume": 0.19, "hydrostatic_bulk_modulus_GPa": 119}, "ground_state": {"method": "r²SCAN+U", "program": "dft", "energy_above_hull_meV_per_atom": 137, "band_gap_eV": 0.52, "magnetic_order": "antiferromagnetic", "kind_of_order_is_decided_in_this_method": false}, "notes_on_the_results": {"notes": ["With 2% less and more volume (steps of 0.02 in ln V), and the shape and atoms relaxed, in the same magnetic order, the pressure changes by +2.60 and −2.16 GPa, which is a bulk modulus of 119 GPa. Each 1% of volume changes a by 0.35%, b by 0.07% and c by 0.67%, and the angles too.", "The r²SCAN+U gap changes by −80 meV when squeezed and by +70 meV when stretched, so dE/d ln V is 3.75 eV and dE/dP is −31.5 meV per GPa.", "The least direct gap changes by −74 meV when squeezed and by +67 meV when stretched, so its dE/d ln V is 3.53 eV and its dE/dP is −29.7 meV per GPa.", "The integral of the spin density's size, which is 0.49 μB per atom, changes by −0.32% when squeezed and by +0.43% when stretched, so d ln m/d ln V is 0.19.", "The remaining notes are on the crystal's structure and ground state.", "The crystal's relaxation began in space group P-31c with 18 atoms in the primitive cell, and didn't keep that symmetry.", "The magnetic order is undecided, since the order that was lowest in rougher runs has no final run on this structure.", "The pattern of the opposed spins is in doubt, since the order that was lowest in rougher runs seems to lack a change of structure by which the ground state gained.", "The crystal has moments on Cu, which has no U, and in our tests on such compounds the gap in r²SCAN+U was typically a third of HSE06's."]}, "run_times": {"this_property": ["r²SCAN+U relaxation in a fixed cell, 9 runs (36 atoms, 108 k-points, spin-polarised): from 41 s (3 steps) to 79 s (6 steps) on 16 vCPUs (AMD EPYC), summing to 9.0 min.", "r²SCAN+U single point with band energies, 3 runs (36 atoms, 108 k-points, bands at 57 k-points, spin-polarised): 41 to 47 s each on 16 vCPUs (AMD EPYC), summing to 2.2 min.", "Together these used 3.0 vCPU-hours."]}}